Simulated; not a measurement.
{"formula": "Sn3Bi3Sb", "space_group": "P-1", "property": "orbital make-up of the electronic states", "method": {"name": "r²SCAN+rVV10, with Löwdin's projections of the states", "program": "our DFT code", "known_error": "In our tests on 61 crystals, our DFT code and VASP agreed within 0.05 eV on a centre and 1 point on a share nine times in ten, but another choice of orbitals often changes a share by 10 to 60% of itself, and typically moves a centre by 0.1 eV, or by 0.3 for an early metal's d and 0.7 for a metal's p."}, "notes": ["Our DFT code projects the states on free atoms' orbitals, made orthogonal by Löwdin's method, and our own script averages over energy, so counts and shares are approximate.", "A shell's centre is the mean energy of the middle 80% of its filled states, over all its element's atoms, and its marks are the means around their 10% and 90% points. Its count includes its share of the bonds, so a formally empty shell has one too.", "Energies are from the Fermi level, and states are counted down to −17 eV. A shell may have gaps between its marks, so its centre is a mean and needn't be a level. Weight in a distant band can pull a mark far out, and the centre too.", "Densities of states are of both spins, and are converged to about 5%, except beside narrow peaks and in dips. Those at the Fermi level are averaged over about 0.1 eV, so beside a steep edge they take in its tail.", "The rest of the states lies in shells that aren't named, such as most elements' outer s, or in no orbital, as between the atoms.", "These states are calculated without spin–orbit coupling, which would split Bi 6p, Sb 5p and Sn 5p."], "caution": "The crystal's structure or ground state is in some doubt; see the notes after the results.", "values": {"filled_shells": {"Sn 5s": {"electrons_per_atom": 1.6, "centre_eV": -6.94, "lower_mark_eV": -10.1, "upper_mark_eV": -2.5}, "Sn 5p": {"electrons_per_atom": 2.4, "centre_eV": -3.04, "lower_mark_eV": null, "upper_mark_eV": -0.6}, "Bi 6s": {"electrons_per_atom": 1.8, "centre_eV": -10.88, "lower_mark_eV": -12.4, "upper_mark_eV": -5.6}, "Bi 6p": {"electrons_per_atom": 3.1, "centre_eV": -2.78, "lower_mark_eV": -7.2, "upper_mark_eV": -0.6}, "Sb 5s": {"electrons_per_atom": 1.7, "centre_eV": -9.12, "lower_mark_eV": -11.5, "upper_mark_eV": -4.1}, "Sb 5p": {"electrons_per_atom": 3.3, "centre_eV": -2.93, "lower_mark_eV": -7.3, "upper_mark_eV": -0.7}}, "states_at_the_fermi_level_per_eV_per_atom": 0.48, "mean_states_per_eV_per_atom_in_ranges_from_the_fermi_level": {"−1.5 to 0 eV": 0.56, "−0.3 to 0 eV": 0.51, "0 to 0.3 eV": 0.47, "0 to 1.5 eV": 0.47}, "shares_at_the_fermi_level_percent": {"Bi 6p": 40, "Sn 5p": 34, "Sb 5p": 12, "Sn 5s": 6, "Bi 6s": 3, "Sb 5s": 2, "the rest": 2}, "states_at_the_fermi_level_per_eV_per_atom_of_its_element": {"Sn 5s": 0.072, "Sn 5p": 0.39, "Bi 6s": 0.039, "Bi 6p": 0.46, "Sb 5s": 0.052, "Sb 5p": 0.4}}, "structure": {"cell": {"a": 7.01, "b": 6.986, "c": 9.345, "alpha": 90.04, "beta": 107.01, "gamma": 101.52}, "sites": [["Sn", "2i", 0.0476, 0.0994, 0.288], ["Sn", "2i", 0.1575, 0.5247, 0.4176], ["Sn", "2i", 0.3779, 0.1841, 0.1364], ["Bi", "2i", 0.2534, 0.7556, 0.9972], ["Bi", "2i", 0.3135, 0.945, 0.5728], ["Bi", "2i", 0.4665, 0.3964, 0.7097], ["Sb", "2i", 0.1051, 0.3155, 0.8537]], "relaxed_in": "r²SCAN+rVV10", "starting_structure": "a calculated one from the Alexandria database"}, "ground_state": {"method": "r²SCAN+rVV10", "program": "our DFT code", "energy_above_hull_meV_per_atom": 67, "magnetic_order": "none"}, "notes_on_the_results": {"notes": ["Part of Sn 5p lies far down, among the s bands, which pull its lower mark down to −9.3 eV, so that isn't given as a value.", "Within 1.5 eV of the Fermi level the density of states, per eV and atom and averaged over about 0.1 eV, is highest (0.62) at −1.05 eV. Within 1.5 eV of the Fermi level it is lowest (0.45) at +1.40 eV.", "The remaining notes are on the crystal's structure and ground state.", "The crystal's relaxation moved far from the starting structure."]}, "run_times": {"this_property": ["Our DFT code, r²SCAN+rVV10 single point with density of states (14 atoms, 120 k-points, 800-point k-mesh for the density of states): 3.7 min on 16 vCPUs (Intel Xeon)."]}}